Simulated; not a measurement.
{"formula": "ScCo2Si2", "space_group": "I4/mmm", "property": "phonon-limited electrical resistivity", "method": {"name": "Harmonic phonons and their coupling to the electrons by linear response in r²SCAN, without spin–orbit coupling, and then the Boltzmann equation, whose result our own script scales to the converged plasma energy", "program": "dft", "known_error": "In our tests it gave 0.35 to 1.6 times the measured resistivities of 37 compounds, and typically 0.85 times."}, "notes": ["The mesh of phonons stands for a supercell 11 Å wide. The electrons' smearing of 0.4 eV, with which the phonons were calculated, can hide a weak charge-density wave. For the sums over the Fermi surface, the phonons and their coupling were interpolated onto a much denser mesh.", "The resistivity that is given without an axis is the inverse of the conductivity's mean over directions, the mean free path is a mean too, and the plasma energy a root mean square.", "In our tests on 20 superconductors, λ in r²SCAN was typically 1.5 times the value inferred from experiment."], "caution": "Some of these results are doubtful; see the notes after them.", "values": {"resistivity_300K_microohm_cm": 14, "resistivity_by_axis_300K_microohm_cm": {"a": 19, "c": 9.1}, "resistivity_rise_300K_percent_per_K": 0.4, "resistivity_77K_microohm_cm": 1.4, "resistivity_of_8nm_wire_along_best_of_three_axes_300K_microohm_cm": 19, "current_weighted_mean_free_path_300K_nm": 11, "drude_lifetime_300K_fs": 21, "electronic_thermal_conductivity_by_wiedemann_franz_300K_W_per_m_K": 53, "plasma_energy_eV": 4.1, "plasma_energy_by_axis_eV": {"a": 3.5, "c": 5.1}, "root_mean_square_fermi_speed_1e6_m_per_s": 0.47, "states_of_both_spins_at_fermi_level_per_eV_per_atom": 0.4, "electron_phonon_coupling_lambda": 0.2, "transport_electron_phonon_coupling": 0.22, "phonon_energy_below_which_half_of_the_transport_coupling_lies_meV": 24, "phonon_energy_below_which_half_of_the_resistivity_at_77K_lies_meV": 20}, "structure": {"cell": {"a": 3.747, "c": 9.54}, "sites": [["Sc", "2a", 0, 0, 0], ["Co", "4d", 0, 0.5, 0.25], ["Si", "4e", 0, 0, 0.3752]], "relaxed_in": "r²SCAN", "starting_structure": "a calculated one from the Materials Project"}, "ground_state": {"method": "r²SCAN", "program": "dft", "energy_above_hull_meV_per_atom": 0, "magnetic_order": "none"}, "notes_on_the_results": {"notes": ["In μΩ cm, the resistivity is 1207 times the transport coupling, λ_tr, over the square of the plasma energy in eV, times 0.90 for how fully 300 K excites the phonons, and times 1.01 for the rest: the current favours the states that scatter least, and the bands change within kT of the Fermi level. The rise with temperature and the value at 77 K are by Ziman's formula, which at 77 K lay 10 to 80% above the full Boltzmann equation in our tests.", "The wire is a square one along c, the best of three directions at right angles, whose walls scatter every electron diffusely. Wires in other directions may differ: in our two tests on cubic metals, they gave up to 7% more in NiAl, and about twice as much in ReO₃.", "The mean free path isn't scaled to the converged plasma energy, and its convergence with the mesh for the Fermi surface wasn't checked. With an eighth of the points on the mesh for the Fermi surface, the resistivity comes out within 1%, and the wire's differs by 2%. The full mesh's density of states is within 3% of the converged one. The phonons' own mesh wasn't refined. The phonons were calculated directly at none of the wavevectors that would double the primitive cell, so an instability there could be missed."]}, "run_times": {"this_property": ["r²SCAN single point, 2 runs (5 atoms): 5 s (147 k-points) and 9 s (1,600 k-points) on 4 vCPUs (AMD EPYC).", "r²SCAN relaxation (5 atoms, 576 k-points, 4 steps): 10 s on 4 vCPUs (AMD EPYC).", "r²SCAN DFPT electron–phonon coupling with its ground state, Boltzmann resistivity and Eliashberg equations (5 atoms, 9×9×9 k-mesh, 3×3×3 q-mesh, 22×22×22 fine k- and q-mesh): 25 min on 60 vCPUs (Intel Xeon).", "Together these used 25 vCPU-hours."]}}